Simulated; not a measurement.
{"step": "cyclo[CH(O)CH2CH2CHCHCH]* + O* → cyclo[CCH(O)CH2CH2CHCH]* + OH*", "face": "Ru(10-11)", "about": "Part of a network of reactions for the thermal atomic layer deposition of Ru on itself. The slab was cut from the crystal at rev-vdW-DF2's lattice (a = 2.711, c = 4.276 Å), and is 6.5 Å thick, with its lowest 50% of atoms held. In rev-vdW-DF2 its surface energy is 10% above that of the lowest face that was tried, (0001). In rev-vdW-DF2's tests of this slab with Cl, CO and an adatom, a finer k-mesh than the energies' moved an energy of adsorption by up to 0.02 eV (1.0%), a wider cell (where the site was the same) by 0.008 eV (0.4%), and more held layers by 0.09 eV (4.8%), where the percentages are of those energies' mean size.", "method": "Plane-wave PAW DFT in our DFT code. rev-vdW-DF2 made the structures and vibrations, from starts that learned potentials proposed, and r²SCAN+rVV10, optB88-vdW and RPBE are single points on those structures. optB88-vdW is close kin to rev-vdW-DF2, so their agreement shows little, and RPBE has no dispersion, so it binds large fragments too weakly. A star marks what is adsorbed. Each fragment is alone in its cell on a clean face, where a film that grows is crowded and rough. Energies are electronic, with no zero-point energy unless they say so. The slab is Ru56, with its lowest 28 atoms held, in a cell of 0.93 nm² by 25 Å, with a dipole correction. Its k-mesh is 2×2 shifted for structures and 3×3 for energies, which are extrapolated from a Gaussian smearing of 0.2 eV. Each energy had a search for lower electronic states. rev-vdW-DF2's also tested for a magnet, and the other methods have spin only where it found one. Wavenumbers are with the slab held still, so by the reduced mass the stretch of a bond to one of its atoms is too low, by up to about half where that atom is much the lighter. Reactants and products are each at their lowest found, and apart, from runs that aren't among those timed here. Atoms count as bonded within 1.22 times the sum of their covalent radii plus 0.1 Å, and hollows of different stacking aren't told apart.", "search": "The learned potential PET-MAD began 18 scans and 40 guesses with the bonds half made, and refined the lowest, which it also tried at 24 other places. Another learned potential climbed from 32 copies of the lowest tops. DFT tried 3 of the lowest paths, and a lower one may exist. Moves between sites and conformers are taken to be faster than the step. One calculator jumped between all these structures, which is the likely cause of any warning on its trajectory's energy.", "known_errors": ["Against 15 barriers of small molecules on Ru, Rh, Ir and NiAl, derived from measurements (three are those of functionals that match molecular beams, one of them RPBE), the mean absolute error was 0.41 eV (46% of the mean size) in rev-vdW-DF2, 0.50 (55%) in r²SCAN+rVV10, 0.35 (39%) in optB88-vdW and 0.16 (18%) in RPBE. On average rev-vdW-DF2 put the 7 from the gas 0.56 eV (77%) too low, the 5 splittings on the surface 0.29 eV (31%) too low and the 3 recombinations 0.28 eV (22%) too high. In rev-vdW-DF2, 29 differences between them of over 0.2 eV (0.87 on average) were 58% off, and 86% had the right sign. So rev-vdW-DF2 missed our pass mark (0.2 eV and 25%, with differences under 50% off and 85% right in sign). RPBE met it. Trends between faces are barely tested. No measured case had a halogen, a precursor or a large ligand, or was on Mo or a silicide.", "A random 162 steps were searched again on PET-MAD alone, about three times as hard and from another seed. In rev-vdW-DF2 its top was over 0.1 eV lower (about 14% of a typical barrier) in 24, and that much higher in 11. Only 10 of the lower ones were converged saddles that lead to the products, and those were at most 0.5 eV lower.", "As a test of the program alone, VASP made r²SCAN+rVV10 single points on the same structures for 1099 steps of smaller fragments without spin. Its barriers differed from our DFT code's by a mean 0.004 eV (0.6% of their mean size), and by at most 0.03."], "outcome": "The top is a saddle that was converged on DFT's forces, with a negative curvature along its mode. DFT relaxations from its two sides gave the structures before and after it. Those could stop at 0.05 eV/Å, so either may be a shelf and no true minimum.", "top_above_the_reactants_eV": {"rev-vdW-DF2": 1.25, "r²SCAN+rVV10": 1.34, "optB88-vdW": 1.29, "RPBE": 1.32, "range": "0.09 eV, 7% of their mean size (0.09 eV without RPBE)"}, "reaction_energy_eV": {"rev-vdW-DF2": 0.31, "r²SCAN+rVV10": 0.26, "optB88-vdW": 0.37, "RPBE": 0.53, "range": "0.27 eV, 73% of their mean size (0.11 eV without RPBE)", "signs": "agree"}, "rates": {"about": "By transition-state theory, at kT/h over the highest in free energy of the top and the two sides, with no tunnelling, diffusion or count of equivalent paths. Where two fragments meet, a constant is per site, and is to be multiplied by both coverages. The adsorbate's atoms vibrate harmonically on a rigid slab, with imaginary modes and those under 50 cm⁻¹ raised to that, which understates the entropy of what is loosely bound.", "°C": [200, 300, 400], "forward": {"rev-vdW-DF2_zero_point_change_to_the_top_eV": -0.15, "rev-vdW-DF2_prefactor_over_the_top_at_300_°C_per_s": "8.5e+12", "log10_rate_constant_per_s": {"rev-vdW-DF2": [1.2, 3.3, 4.8], "r²SCAN+rVV10": [0.2, 2.5, 4.1], "optB88-vdW": [0.7, 2.9, 4.5], "RPBE": [0.4, 2.7, 4.3], "range": [1.0, 0.8, 0.7], "range_without_RPBE": [1.0, 0.8, 0.7]}}, "backward": {"rev-vdW-DF2_zero_point_change_to_the_top_eV": -0.07, "rev-vdW-DF2_prefactor_over_the_top_at_300_°C_per_s": "6.9e+12", "log10_rate_constant_per_s": {"rev-vdW-DF2": [3.5, 5.1, 6.3], "r²SCAN+rVV10": [2.0, 3.9, 5.2], "optB88-vdW": [3.7, 5.3, 6.5], "RPBE": [5.2, 6.5, 7.5], "range": [3.2, 2.6, 2.3], "range_without_RPBE": [1.7, 1.4, 1.3]}}}, "in_rev-vdW-DF2": {"apart": {"cyclo[CH(O)CH2CH2CHCHCH]*": "O to 2 Ru; C to 2 Ru; H to 1 Ru; C to 1 Ru (×2)", "O*": "O to 3 Ru", "OH*": "O to 3 Ru", "cyclo[CCH(O)CH2CH2CHCH]*": "O to 2 Ru; C to 2 Ru (×2); C to 1 Ru; H to 1 Ru"}, "along_the_path": {"before": {"eV_against_the_top_on_the_structures_mesh": -1.28, "parting_C4–H5_Å": 1.14, "forming_H5–O16_Å": 2.81, "bonded": "O to 2 Ru; C to 2 Ru; C to 1 Ru (×2); O to 3 Ru"}, "top": {"eV_against_the_top_on_the_structures_mesh": 0.0, "parting_C4–H5_Å": 1.46, "forming_H5–O16_Å": 1.32, "bonded": "O to 2 Ru (×2); C to 2 Ru; C to 1 Ru (×2)"}, "after": {"eV_against_the_top_on_the_structures_mesh": -0.74, "parting_C4–H5_Å": 3.68, "forming_H5–O16_Å": 0.97, "bonded": "O to 2 Ru; C to 2 Ru; C to 1 Ru (×2); O to 3 Ru"}}, "at_the_top": {"bonds_to_the_slab_Å": {"O1–Ru(s)": [2.06, 2.11], "C4–Ru(s)": [2.15, 2.21], "C6–Ru(s)": [2.1], "C8–Ru(s)": [2.25], "O16–Ru(s)": [2.03, 2.05]}, "own_bonds_Å": {"O1–C2": 1.45, "C2–C4": 1.54, "C4–C6": 1.46, "C6–C8": 1.43, "C8–C10": 1.52, "C2–C13": 1.53, "C10–C13": 1.53}, "bader_charge_e": -1.49, "bader_charges_e": {"O1": -0.97, "C2": 0.47, "C4": -0.39, "C6": -0.14, "C8": -0.11, "C10": 0.04, "C13": 0.05, "O16": -0.92}, "work_function_eV": {"clean": 5.2, "with_it": 4.39}, "d_band_centre_of_the_bonded_atoms_when_clean_eV": -1.38, "largest_move_of_a_slab_atom_Å": 0.17, "wavenumbers_cm-1": "1620i 103 108 171 213 252 285 300 306 324 360 444 487 515 537 551 611 719 799 823 847 851 867 935 944 996 1041 1085 1109 1127 1155 1167 1216 1256 1265 1290 1298 1320 1355 1416 1420 2806 2872 2884 2928 2942 2989 3017", "structure_Å": "O1 0.00 0.00 1.49; C2 0.19 1.15 2.35; H3 1.22 1.03 2.75; C4 0.11 2.48 1.60; H5 1.23 3.42 1.57; C6 -0.97 3.39 1.97; H7 -0.80 4.49 2.05; C8 -2.22 2.76 2.30; H9 -3.07 3.43 2.46; C10 -2.22 1.46 3.09; H11 -2.85 1.60 3.99; H12 -2.70 0.65 2.51; C13 -0.80 1.07 3.51; H14 -0.45 1.77 4.29; H15 -0.78 0.06 3.93; O16 1.99 4.49 1.44; Ru(s) 1.11 -0.23 -0.23; Ru(s) -1.57 -0.25 0.10; Ru(s) 1.09 2.46 -0.32; Ru(s) -1.57 2.50 0.17; Ru(s) 1.11 5.17 -0.28; Ru(s) 3.32 3.83 0.05"}}, "run_times": ["a search for a fragment's poses with the learned potential PET-MAD (71 atoms): 443 s on 16 vCPUs (AMD EPYC).", "a search for a step's saddles with the learned potential PET-MAD (72 atoms): 357 s on 16 vCPUs (Intel Xeon).", "rev-vdW-DF2 search for a saddle and its ends in our DFT code, with the learned potential PET-MAD choosing the steps (72 atoms): 1,592 s on 16 vCPUs (Intel Xeon).", "rev-vdW-DF2 relaxation of a slab in our DFT code (56 atoms): 27 s on 16 vCPUs (AMD EPYC).", "rev-vdW-DF2 single point on a slab in our DFT code, with a search for lower electronic states, 3 runs (56 to 72 atoms): 19 to 593 s each on 16 vCPUs (AMD EPYC, Intel Xeon).", "r²SCAN+rVV10 single point on a slab in our DFT code, with a search for lower electronic states, 2 runs (56 to 72 atoms): 107 to 419 s each on 16 vCPUs (AMD EPYC, Intel Xeon).", "optB88-vdW single point on a slab in our DFT code, with a search for lower electronic states, 2 runs (56 to 72 atoms): 52 to 68 s each on 16 vCPUs (AMD EPYC, Intel Xeon).", "RPBE single point on a slab in our DFT code, with a search for lower electronic states, 2 runs (56 to 72 atoms): 29 to 35 s each on 16 vCPUs (AMD EPYC).", "searches for saddles and their ends with a learned potential, and not DFT (72 atoms): 14 s on one shared H100.", "rev-vdW-DF2 force constants of an adsorbate by finite differences in our DFT code, 3 runs (72 atoms): 425 to 748 s each on 16 vCPUs (AMD EPYC, Intel Xeon)."]}